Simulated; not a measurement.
{"formula": "Ba2CuIrO6", "space_group": "I4/mmm", "property": "magnetic ground state among collinear orders", "method": {"name": "r²SCAN", "program": "dft", "known_error": "On insulators without a U in our tests, it told rightly whether a magnet has a net moment or is an antiferromagnet in 124 of 135, missed measured ordered moments by 0.4 μB on average, and gave an order to 9 of 22 that really have none. Its competing phases and elements may have used any of our builds. Put on one zero, their energies agreed within 0.13 meV per atom in nine of ten, but about one magnetic run in fifty ended in another state."}, "notes": ["The moments are spins alone, and a site's is that within a sphere whose radius is about 0.4 of its atom's shortest bond. That holds only a third to three quarters of a 4d or 5d ion's spin.", "A label such as O1 counts that element's sites, in the structure's order.", "The values with spin–orbit coupling rest on a further run, with no atom moved and the spins started along c. All the others leave it out.", "The magnetic orders were compared without spin–orbit coupling, which is strong on Ir, and can change which is lowest."], "caution": "Some of these results are doubtful; see the notes after them.", "values": {"magnetic_order": "antiferromagnetic", "kind_of_order_is_decided_in_this_method": true, "net_moment_μB_per_formula_unit": 0.0, "site_moments_μB": {"Cu": [0.64, -0.64], "Ir": [1.09, -1.09], "O1": [0.21, -0.21], "O2": [0.21, -0.21, 0.15, -0.15]}, "with_spin_orbit": {"sizes_of_spin_moments_μB": {"Cu": 0.64, "Ir": 1.02, "O": 0.18}}, "without_it_on_the_same_k_points": {"sizes_of_spin_moments_μB": {"Cu": 0.64, "Ir": 1.09, "O": 0.19}}, "list_of_orders": [{"order": "the ground state's order (spins opposed in half of the Cu–Ir pairs at 3.93 Å and half at 4.30 Å)", "energy_meV_per_magnetic_atom": -10.6}, {"order": "spins opposed in none of the Cu–Ir pairs at 3.93 Å and all at 4.30 Å", "energy_meV_per_magnetic_atom": -9.3}, {"order": "parallel spins", "energy_meV_per_magnetic_atom": 0}, {"order": "spins opposed in half of the Cu–Ir pairs at 3.93 Å and none at 4.30 Å", "energy_meV_per_magnetic_atom": 7.5}, {"order": "Cu opposed to Ir (spins opposed in all of the Cu–Ir pairs at 3.93 Å and all at 4.30 Å)", "energy_meV_per_magnetic_atom": 55}]}, "structure": {"cell": {"a": 5.548, "c": 8.625}, "sites": [["Ba", "4d", 0, 0.5, 0.25], ["Cu", "2a", 0, 0, 0], ["Ir", "2b", 0, 0, 0.5], ["O", "4e", 0, 0, 0.2766], ["O", "8h", 0.2517, 0.2517, 0]], "relaxed_in": "r²SCAN", "starting_structure": "a calculated one from the Alexandria database"}, "ground_state": {"method": "r²SCAN", "program": "dft", "energy_above_hull_meV_per_atom": 14}, "notes_on_the_results": {"notes": ["By their coarse meshes of k-points, the list's energies can be several meV off.", "Spins are opposed in half of the Cu–Ir pairs at 3.92 Å and in half at 4.31 Å. The spins form (101) layers 2.3 Å apart, two up and two down. The pairs that O bridges at over 140° are Cu–O–Ir at 3.92 Å (180°) and 4.31 Å (180°), half opposed.", "This is the lowest state found from eight collinear starts. The list's distances and energies, per Cu or Ir atom, are from rougher runs with fewer k-points, on the structure relaxed from parallel spins. With the two compared states relaxed and with the full k-points, this state lies 12.9 meV per Cu or Ir atom below parallel spins. The list leaves out further states, from +9.5 up. In the list, the states at −9.3, 0, +7.5 and +55 are metals.", "Without a U, the gap in r²SCAN of a compound with moments on an open d shell can be several times too narrow."]}}